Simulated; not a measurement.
{"formula": "RuI2Br", "space_group": "Ama2", "property": "electric field gradients and quadrupole couplings", "method": {"name": "r²SCAN+rVV10", "program": "dft", "known_error": "In our tests on 74 crystals, none a known magnet or with a U, 83 quadrupole couplings lay typically 10% from the measured ones, but small ones can be far off, and in four salts with nearly degenerate d orbitals Fe's Mössbauer splittings were mostly 1.6 to 3 times too large."}, "notes": ["The gradients are for atoms at rest. Vzz is the tensor's principal value of largest size. A coupling is the size of eQVzz/h, for the isotope's tabulated quadrupole moment Q (Stone, IAEA, INDC(NDS)-0833, 2021). A site's number counts its element's sites in the structure's order.", "Spin–orbit coupling is left out, which can move the gradients at and beside I. In our tests it moved some heavy elements' by next to nothing, and Bi's in Bi₂Se₃ by over half.", "The remaining notes are on the crystal's structure and ground state.", "Without a U, r²SCAN+rVV10 can turn an insulating oxide or halide with moments into a metal.", "The magnetic orders were compared without spin–orbit coupling, which is strong on Ru, and can change which is lowest.", "r²SCAN+rVV10 can give a metal moments that are too large, or that the real one lacks, and can choose the wrong order."], "caution": "The crystal's structure or ground state is in some doubt; see the notes after the results.", "values": {"sites": {"Ru": {"Vzz_1e21_V_per_m2": 3.24, "asymmetry": 0.58, "isotope": "101Ru", "quadrupole_coupling_size_MHz": 36.0, "highest_NQR_line_MHz": 10.2}, "I1": {"Vzz_1e21_V_per_m2": -52.5, "asymmetry": 0.06, "isotope": "127I", "quadrupole_coupling_size_MHz": 874, "highest_NQR_line_MHz": 262}, "I2": {"Vzz_1e21_V_per_m2": -51.0, "asymmetry": 0.19, "isotope": "127I", "quadrupole_coupling_size_MHz": 848, "highest_NQR_line_MHz": 253}, "Br": {"Vzz_1e21_V_per_m2": -33.9, "asymmetry": 0.18, "Vzz_axis": "at 89° to its shortest bond (to Ru)", "isotope": "79Br", "quadrupole_coupling_size_MHz": 253, "highest_NQR_line_MHz": 127}}}, "structure": {"cell": {"a": 6.306, "b": 6.782, "c": 11.607}, "sites": [["Ru", "4a", 0, 0, 0], ["I", "4b", 0.25, 0.157, 0.1582], ["I", "4b", 0.25, 0.1804, 0.4973], ["Br", "4b", 0.25, 0.1431, 0.849]], "relaxed_in": "r²SCAN+rVV10", "starting_structure": "a calculated one from the Open Quantum Materials Database"}, "ground_state": {"method": "r²SCAN+rVV10", "program": "dft", "energy_above_hull_meV_per_atom": 11, "magnetic_order": "ferromagnetic"}, "notes_on_the_results": {"notes": ["By Löwdin's projections, Br's p orbital along the axis of Vzz holds 1.95 electrons, and the two across it 1.67 each on average. These counts move charge from anions to cations, so they compare only between sites with like neighbours, and to about 0.03 electron. In our tests such counts followed large changes of a gradient, but not always those of about 10%.", "At Ru, I1 and I2, a coarser mesh of k-points may change the gradient by up to a quarter, or by 0.04 × 10²¹ V/m² where it is small.", "The gradients are those of the magnetic state, whose order, uneven filling of the orbitals or slight distortion can give a site a gradient or an asymmetry that the structure's symmetry forbids. Where it makes a site's atoms differ, the largest is given. Vzz runs from −33.9 to −32.5 at Br, from −52.5 to −48.3 at I1 and from −51.0 to −46.6 at I2. An NQR line leaves out the hyperfine field of that order, which would split it.", "The remaining notes are on the crystal's structure and ground state.", "A distortion to a lower symmetry shifts atoms by up to 0.06 Å, which is averaged out in the structure that is given."]}, "run_times": {"this_property": ["r²SCAN+rVV10 single point with electric field gradients, 2 runs (16 atoms, spin-polarised): 5.1 min (440 k-points) and 8.7 min (180 k-points) on 16 vCPUs (Intel Xeon).", "r²SCAN+rVV10 single point (16 atoms, 180 k-points, spin-polarised): 4.0 min on 16 vCPUs (Intel Xeon).", "Together these used 4.7 vCPU-hours."]}}